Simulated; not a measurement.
{"material": "amorphous SiO₂/largely crystalline HfO₂ with an oxide layer of 50% La and 50% Mg", "family": "dipole layers between amorphous silica and largely crystalline hafnia", "design": {"dopant": "La", "codopant": "Mg", "share": 50}, "added_cations_1e14_per_cm2": {"La": 3.63, "Mg": 3.63}, "method": "Learned potentials made this structure. NEP89 quenched the two films, and PET-MAD relaxed them, and then, with every mass set to 25 u, melted the middle of the stack at 5000 K, held it at 3200 K for 4.5 ps, cooled it to 1400 K in 9 ps and then to 100 K, and relaxed it. r²SCAN at 500 eV (PAW, Γ point, dipole correction) then relaxed it for up to 12 steps, towards 0.12 eV/Å. Atoms tagged 0 stayed where the potentials put them, and those tagged 2 moved as one body. The undoped stacks' and crystalline oxides' values were calculated beforehand in the DFT code, with the same PAW files. A threshold shift is the vacuum step of a blank, which is the same stack with a layer of HfO₂, less this stack's.", "check_against_measurements": "This method missed its check: for six elements, differences between mean shifts were 0.32 V off, where 0.25 was allowed and predicting no change gives 0.44. That supports a large change's direction, and not its size. The other quantities are unchecked.", "limits": "There is no silicon channel, gate metal or fixed charge, and the layer was put at the interface by hand. The potentials have no explicit long-range electrostatics. PET-MAD's energies favour large dipoles more than r²SCAN's do, so it probably exaggerates differences between layers. The slab's free faces can set its gap. The melt's height is fixed by an assumed volume for each oxide, which the added thickness mostly repeats.", "note": "This is one small glass. Its step scatters from glass to glass by 0.6 to 1.2 V, depending on the layer, so only the mean of many is a prediction. A state's shares are as the DFT code divides it among the atoms, and another division would give other shares.", "zero_of_the_shifts": "The blank only adds HfO₂ to HfO₂, which should shift nothing, yet its vacuum step lies 0.26 ± 0.05 V from that of the stack with no layer, for an unknown cause. So the zero of these shifts is unsure by about that much, and those from the blank were mostly more negative than the measured ones.", "threshold_shift_of_all_cells_V": {"mean": -0.512, "standard_error": 0.077, "cells": 128, "mean_from_the_stack_with_no_layer": -0.247}, "r2SCAN": {"vacuum_step_hafnia_less_silica_eV": -1.151, "slab_gap_eV": 4.065, "highest_filled_state_shares": {"O": 0.94, "Si": 0.04, "Hf": 0.0, "La": 0.0, "Mg": 0.01}, "lowest_empty_state_shares": {"O": 0.4, "Si": 0.0, "Hf": 0.6, "La": 0.0, "Mg": 0.0}, "threshold_shift_V": -0.437, "largest_force_left_eV_per_angstrom": 2.426, "dopants": {"La": {"effective_coordination_number": 4.83, "oxygen_bond_angstrom": 2.374, "share_of_its_oxygens_on_Si": 0.64, "share_of_its_oxygens_on_Hf": 0.41}, "Mg": {"effective_coordination_number": 3.92, "oxygen_bond_angstrom": 1.971, "share_of_its_oxygens_on_Si": 0.59, "share_of_its_oxygens_on_Hf": 0.41}}, "Si_O_Si_bridges": 41, "oxygens_on_one_Si": 14, "O_O_bonds": 0}, "structure_from_the_learned_potentials": {"cell_angstrom": [10.5, 10.5, 29.0], "elements": "O Si O O Si O O O O O O O Si Si O O Si Si O O Si O O O O O O Si Si O Si Si O Si Si Si O Si O O O Si Si O O O O O Si Si O O Si Si O O O O O O Si O O O O Si O O O O Si O O O O Hf O O Hf O O O O O O O Hf O O O O O O Hf O O O O Hf O O O Hf Hf O O Hf Hf O O O O O O O O Hf O Hf O Hf Hf O Hf O Hf O Hf O Hf Hf O Hf O O Hf O Hf Hf O O Hf O Hf O O La O Mg Mg O O O O Mg La O La Mg O O La", "tags": "111010100010011100000100100111111011000101011111000100100001010010110010122222112211112221212122112212111122211111121222122221212111212122211211111111111111111111", "positions_angstrom": [[1.828, 5.135, 9.868], [9.379, 5.56, 15.921], [4.498, 0.247, 12.65], [10.174, 3.996, 5.325], [8.191, 1.814, 13.391], [6.128, 1.006, 5.802], [5.723, 0.994, 10.372], [4.032, 7.667, 8.426], [0.287, 7.834, 7.64], [8.171, 8.088, 7.99], [9.191, 0.721, 13.915], [9.475, 1.37, 5.716], [5.433, 10.312, 6.697], [3.078, 4.117, 9.627], [10.174, 8.871, 9.885], [10.226, 0.998, 10.679], [9.619, 8.668, 8.39], [2.504, 10.096, 6.958], [2.319, 4.42, 5.703], [2.261, 8.677, 6.156], [0.765, 8.012, 6.096], [7.202, 7.205, 10.114], [1.303, 0.606, 6.586], [10.314, 9.224, 5.485], [7.771, 7.218, 12.712], [5.412, 8.695, 6.379], [7.575, 3.194, 5.626], [1.633, 6.305, 10.975], [5.173, 10.239, 11.238], [4.261, 4.664, 10.652], [7.425, 8.141, 11.452], [9.193, 2.287, 10.494], [9.85, 3.672, 9.891], [4.936, 7.294, 7.122], [4.046, 5.174, 12.216], [5.601, 0.391, 13.938], [6.409, 2.52, 7.929], [6.594, 1.3, 8.99], [6.242, 6.45, 7.569], [2.697, 2.621, 10.032], [8.523, 5.543, 8.548], [9.981, 9.88, 11.161], [10.264, 0.127, 6.37], [8.054, 1.586, 9.574], [6.15, 9.452, 14.415], [4.956, 1.182, 15.164], [2.57, 5.88, 12.257], [5.174, 6.257, 12.64], [9.132, 2.937, 6.033], [0.816, 5.0, 5.957], [6.099, 10.469, 8.18], [2.224, 7.681, 10.297], [6.217, 2.586, 6.304], [9.75, 4.507, 8.422], [0.134, 6.49, 11.394], [9.269, 3.171, 7.637], [0.504, 5.069, 7.555], [4.152, 6.164, 6.245], [0.719, 6.55, 5.392], [3.882, 9.599, 10.512], [3.755, 4.588, 6.476], [6.732, 1.154, 13.065], [2.544, 9.824, 8.55], [3.454, 4.271, 8.04], [0.595, 9.812, 12.312], [7.463, 6.754, 8.562], [4.253, 3.973, 13.302], [8.625, 2.616, 11.986], [3.888, 0.28, 6.556], [4.923, 3.544, 5.977], [3.166, 8.607, 9.43], [9.679, 10.195, 7.832], [1.481, 7.801, 16.761], [2.736, 2.476, 21.655], [0.01, 2.467, 21.85], [4.14, 7.717, 22.145], [2.768, 0.718, 23.606], [8.02, 0.719, 23.607], [10.484, 3.984, 18.323], [3.756, 9.521, 17.8], [0.004, 5.964, 21.854], [8.014, 4.218, 23.621], [2.003, 1.68, 13.693], [6.813, 4.431, 18.986], [4.047, 4.217, 20.052], [1.848, 4.497, 18.883], [9.387, 4.214, 22.146], [2.764, 4.216, 23.616], [0.329, 0.712, 23.665], [7.986, 4.921, 16.54], [2.727, 5.961, 21.658], [7.852, 2.954, 14.484], [7.977, 5.962, 21.66], [8.151, 5.935, 19.546], [7.987, 2.478, 21.66], [0.011, 9.462, 21.846], [4.072, 7.745, 20.069], [1.646, 7.412, 19.405], [1.478, 2.466, 23.238], [8.017, 7.715, 23.611], [0.954, 9.763, 18.854], [5.575, 7.722, 23.675], [3.374, 7.932, 16.567], [10.36, 0.714, 17.919], [9.117, 9.464, 17.841], [9.164, 4.027, 19.998], [4.14, 4.218, 22.145], [6.729, 2.47, 23.242], [5.256, 9.466, 21.854], [0.976, 2.162, 18.858], [9.03, 0.734, 19.877], [4.057, 6.233, 17.66], [7.088, 6.993, 18.248], [9.932, 5.951, 18.622], [3.762, 2.164, 17.762], [0.325, 7.715, 23.67], [5.99, 5.522, 17.243], [5.58, 0.718, 23.668], [9.392, 7.713, 22.142], [5.573, 4.218, 23.674], [7.819, 9.636, 19.506], [4.146, 0.72, 22.142], [2.765, 7.715, 23.613], [6.724, 5.967, 23.246], [5.261, 2.471, 21.853], [7.655, 2.472, 19.426], [5.253, 5.97, 21.859], [2.732, 9.261, 19.566], [2.734, 9.465, 21.657], [3.101, 5.993, 19.513], [0.047, 7.866, 18.117], [9.058, 2.465, 17.818], [1.477, 9.462, 23.238], [8.982, 7.883, 20.002], [7.986, 9.465, 21.658], [2.848, 2.654, 19.418], [0.323, 4.214, 23.672], [9.397, 0.714, 22.14], [6.727, 9.467, 23.24], [3.718, 0.683, 19.93], [6.486, 9.635, 17.934], [1.473, 5.962, 23.242], [6.065, 6.802, 15.587], [5.17, 0.667, 18.269], [6.453, 0.761, 19.906], [6.01, 8.927, 11.651], [7.534, 8.588, 16.131], [3.585, 8.179, 14.745], [7.461, 2.962, 16.359], [9.59, 6.602, 12.87], [5.576, 4.06, 15.95], [9.172, 5.545, 14.334], [0.582, 0.624, 16.194], [6.548, 2.011, 17.76], [0.528, 0.465, 14.26], [6.705, 4.97, 13.985], [9.446, 7.146, 16.386], [2.248, 1.097, 11.601], [5.184, 7.843, 13.778], [8.439, 9.439, 11.474], [0.096, 4.593, 16.421], [3.437, 2.823, 15.202]]}, "structure_after_r2SCAN": {"cell_angstrom": [10.5, 10.5, 29.0], "elements": "O Si O O Si O O O O O O O Si Si O O Si Si O O Si O O O O O O Si Si O Si Si O Si Si Si O Si O O O Si Si O O O O O Si Si O O Si Si O O O O O O Si O O O O Si O O O O Si O O O O Hf O O Hf O O O O O O O Hf O O O O O O Hf O O O O Hf O O O Hf Hf O O Hf Hf O O O O O O O O Hf O Hf O Hf Hf O Hf O Hf O Hf O Hf Hf O Hf O O Hf O Hf Hf O O Hf O Hf O O La O Mg Mg O O O O Mg La O La Mg O O La", "tags": "111010100010011100000100100111111011000101011111000100100001010010110010122222112211112221212122112212111122211111121222122221212111212122211211111111111111111111", "positions_angstrom": [[1.816, 5.129, 9.892], [9.637, 6.244, 15.616], [4.515, 0.567, 12.55], [10.174, 3.996, 5.325], [8.239, 2.03, 13.52], [6.128, 1.006, 5.802], [5.724, 1.039, 10.346], [4.032, 7.667, 8.426], [0.287, 7.834, 7.64], [8.171, 8.088, 7.99], [8.967, 0.844, 14.259], [9.475, 1.37, 5.716], [5.433, 10.312, 6.697], [3.101, 4.168, 9.638], [10.073, 8.805, 9.916], [10.245, 0.908, 10.543], [9.619, 8.668, 8.39], [2.504, 10.096, 6.958], [2.319, 4.42, 5.703], [2.261, 8.677, 6.156], [0.765, 8.012, 6.096], [7.077, 7.236, 10.064], [1.303, 0.606, 6.586], [10.314, 9.224, 5.485], [7.959, 7.6, 12.502], [5.412, 8.695, 6.379], [7.575, 3.194, 5.626], [1.572, 6.354, 10.936], [5.105, 10.343, 11.213], [4.264, 4.787, 10.633], [7.34, 8.31, 11.261], [9.225, 2.244, 10.46], [9.863, 3.64, 9.886], [4.936, 7.294, 7.122], [4.005, 5.297, 12.201], [5.53, 0.835, 13.879], [6.409, 2.52, 7.929], [6.594, 1.3, 8.99], [6.242, 6.45, 7.569], [2.791, 2.642, 10.009], [8.523, 5.543, 8.548], [9.724, 9.897, 11.044], [10.264, 0.127, 6.37], [8.052, 1.622, 9.56], [6.14, 9.887, 14.153], [4.771, 1.448, 15.143], [2.57, 6.095, 12.196], [5.195, 6.326, 12.632], [9.132, 2.937, 6.033], [0.816, 5.0, 5.957], [6.099, 10.469, 8.18], [2.154, 7.728, 10.23], [6.217, 2.586, 6.304], [9.75, 4.507, 8.422], [0.074, 6.542, 11.297], [9.269, 3.171, 7.637], [0.504, 5.069, 7.555], [4.152, 6.164, 6.245], [0.719, 6.55, 5.392], [3.817, 9.645, 10.539], [3.755, 4.588, 6.476], [6.692, 1.78, 13.288], [2.544, 9.824, 8.55], [3.454, 4.271, 8.04], [-0.04, 9.524, 12.417], [7.463, 6.754, 8.562], [3.943, 4.038, 13.227], [8.819, 2.382, 12.003], [3.888, 0.28, 6.556], [4.923, 3.544, 5.977], [3.168, 8.616, 9.424], [9.679, 10.195, 7.832], [1.344, 9.073, 16.131], [2.826, 3.228, 21.3], [0.1, 3.22, 21.494], [4.23, 8.47, 21.79], [2.858, 1.471, 23.25], [8.11, 1.472, 23.251], [10.63, 4.769, 18.041], [3.837, 10.232, 17.426], [0.094, 6.716, 21.499], [8.104, 4.971, 23.265], [1.768, 1.666, 13.414], [6.959, 5.139, 18.656], [4.234, 4.947, 19.692], [1.993, 5.246, 18.647], [9.477, 4.967, 21.79], [2.854, 4.968, 23.26], [0.419, 1.465, 23.309], [8.327, 5.589, 16.35], [2.817, 6.714, 21.302], [8.378, 3.337, 14.349], [8.067, 6.714, 21.304], [8.303, 6.702, 19.169], [8.077, 3.23, 21.304], [0.1, 10.215, 21.491], [4.164, 8.503, 19.74], [2.039, 8.164, 18.425], [1.568, 3.219, 22.882], [8.107, 8.468, 23.255], [1.026, 10.486, 18.66], [5.665, 8.474, 23.32], [3.224, 8.583, 16.346], [10.495, 1.516, 17.709], [9.243, 10.274, 17.466], [9.297, 4.806, 19.668], [4.23, 4.971, 21.789], [6.819, 3.222, 22.887], [5.346, 10.219, 21.498], [1.103, 2.934, 18.614], [9.132, 1.458, 19.548], [4.244, 6.908, 17.272], [7.226, 7.73, 17.885], [10.134, 6.758, 18.313], [3.818, 2.892, 17.411], [0.415, 8.468, 23.314], [6.193, 6.196, 16.817], [5.67, 1.471, 23.312], [9.482, 8.466, 21.787], [5.663, 4.971, 23.318], [7.914, 10.368, 19.123], [4.236, 1.473, 21.786], [2.855, 8.468, 23.257], [6.814, 6.72, 22.89], [5.351, 3.223, 21.497], [7.734, 3.22, 19.098], [5.343, 6.722, 21.503], [2.868, 10.043, 19.196], [2.824, 10.218, 21.301], [3.359, 6.703, 19.093], [0.152, 8.666, 17.665], [9.202, 3.208, 17.565], [1.566, 10.215, 22.882], [9.085, 8.64, 19.657], [8.076, 10.218, 21.302], [2.991, 3.407, 19.103], [0.412, 4.966, 23.316], [9.487, 1.467, 21.784], [6.817, 10.22, 22.884], [3.843, 1.419, 19.562], [6.599, 10.37, 17.532], [1.563, 6.715, 22.886], [6.476, 7.313, 15.169], [5.276, 1.377, 17.86], [6.541, 1.467, 19.55], [5.895, 8.981, 11.625], [7.696, 9.284, 15.736], [3.659, 8.465, 14.565], [7.741, 3.643, 16.136], [9.938, 7.453, 12.725], [5.997, 4.679, 15.57], [9.456, 6.169, 14.035], [0.903, 1.61, 16.023], [6.681, 2.706, 17.418], [0.372, 0.679, 14.392], [7.139, 5.407, 13.699], [9.63, 7.845, 16.014], [2.176, 1.076, 11.414], [5.259, 8.151, 13.586], [8.139, 9.689, 11.005], [0.413, 5.366, 16.15], [3.026, 2.955, 14.971]]}, "run_times": ["melt and quench of 2 cells with the learned potential PET-MAD, 64 runs (162 atoms): 2,331 to 4,431 s each on 4 vCPUs (AMD EPYC, Intel Xeon).", "r²SCAN relaxation, 128 runs (162 atoms): 132 to 919 s each on 16 vCPUs (AMD EPYC, Intel Xeon).", "HSE06 single point, 4 runs (162 atoms): 407 to 680 s each on 16 vCPUs (AMD EPYC, Intel Xeon)."]}